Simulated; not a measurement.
{"formula": "SrAg2V4O12", "space_group": "P4/nbm", "property": "vacancy", "of": {"defect": "Sr vacancy", "ends_as": "Ag on Sr's site beside a vacancy of Ag", "charge": 0}, "method": {"name": "r²SCAN supercell, relaxed in a fixed cell", "program": "dft", "known_error": "In 25 pure metals the vacancy's energy was 0.3 eV from the measured one on average and up to 1.1 eV off, and five vacancies other than O's in compounds with a gap were 0.2 to 1.1 eV too low; no alloy or metallic compound was checked, and of magnetic compounds only two oxides, whose O vacancies were 0.3 and 0.9 eV too high."}, "notes": ["It is in a supercell of 76 atoms that repeats every 10.0 Å.", "In the compound the chemical potential of Sr is at most its element's, and wherever it is lower, the vacancy costs less by as much.", "Only the neutral defect was calculated, though in a crystal with a gap a charged one may cost less.", "The remaining notes are on the crystal's structure and ground state.", "r²SCAN puts Cu's and Ag's filled d levels too high, so such a compound's gap is typically 0.8 to 1.5 eV too narrow, and can close."], "caution": "Some of these results are doubtful; see the notes after them.", "values": {"formation_energy_with_its_atom_put_in_its_element_eV": 9.8, "the_same_with_no_atom_moved_eV": 10.98, "element_as": "fcc Sr (space group Fm-3m, ferromagnetic in r²SCAN, unlike the real metal; the moments lower that metal by about 8 meV per Sr atom)", "change_of_net_moment_muB": null}, "structure": {"origin_choice": 2, "cell": {"a": 10.543, "c": 4.976}, "sites": [["Ag", "4e", 0, 0, 0], ["Sr", "2a", 0.25, 0.25, 0], ["V", "8l", 0.5332, 0.25, 0.5], ["O", "8m", 0.1336, 0.8664, 0.3458], ["O", "16n", 0.0529, 0.1796, 0.2652]], "relaxed_in": "r²SCAN", "starting_structure": "a calculated one from the Materials Project"}, "ground_state": {"method": "r²SCAN", "program": "dft", "energy_above_hull_meV_per_atom": 0, "magnetic_order": "none"}, "notes_on_the_results": {"notes": ["Relaxing moves the nearest atoms: 8 O by 0.05 Å inwards on average. One Ag atom moves into the empty site and leaves its own, so the defect is an antisite beside a vacancy of Ag. The distances that shorten by 0.4 Å or more, to under 3.6 Å, are 2 Ag–O from 3.67 to 2.46 Å, 2 Ag–O from 5.25 to 2.63 Å and 2 Ag–O from 5.95 to 2.63 Å.", "It has no moment. A state with 2.0 μB lies 0.11 eV lower in this cell. It was set aside, since it lies higher once each has its estimated correction for band filling. That estimate is rough for such a vacancy, so its moment is unsure. The crystal's gap in r²SCAN is 2.18 eV, and the vacancy leaves 2.0 holes in the valence band or near it. Electrons or holes crowd the band of so small a cell, and an estimate of that, 0.35 eV, has been taken off the energy. Even so, the vacancy's energy can lie 0.5 eV from a lone one's.", "Many real oxides, nitrides and halides trap a hole on one or two anions beside a cation's vacancy, and a functional without exact exchange tends to spread it. So such a vacancy's empty levels may lie much deeper in the gap, and nothing here shows that it is a shallow acceptor.", "A learned potential (PET-OMat) gave DFT its first guess, and found no other low minimum by pushing the atoms around this vacancy. Three further starting structures for DFT had a new bond between two of the vacancy's anions. Those gave no clearly lower form. The potential also relaxed nearby atoms of other elements into the empty site. Only its lowest result was a further starting structure for DFT, with one Ag moved in from 3.7 Å away. That led to the lowest form. No run began with a new bond between the anions around the site that the Ag left, which might lower the form with the moved Ag. A form with the site still empty could persist behind a barrier, which wasn't calculated. Such a search can miss a still lower form. Also relaxed: the same site from its first guess, 0.49 eV higher (its largest move is O's 0.12 Å); the same site from a starting structure with bonded anions, 1.96 eV higher (its largest move is O's 1.42 Å and its shortest new contact is O–O at 1.41 Å); the same site from a starting structure with bonded anions, 2.18 eV higher (its largest move is O's 0.81 Å and its shortest new contact is O–O at 1.43 Å); the same site from a starting structure with bonded anions, 3.81 eV higher. Part of that comparison is only on the relaxation's coarser k-points."]}, "run_times": {"this_property": ["The learned potential PET-OMat, relaxations of a supercell with a vacancy (75 atoms, 1 defect position): 2.4 min on 16 vCPUs (AMD EPYC).", "r²SCAN relaxation in a fixed cell, 5 runs (75 atoms, 8 k-points): from 23 s (5 steps) to 76 s (spin-polarised, 8 steps) on 16 vCPUs (AMD EPYC), summing to 3.6 min.", "r²SCAN single point, 9 runs (75 atoms): from 25 s (3×3×3 k-mesh) to 41 s (8 k-points, spin-polarised) on 16 vCPUs (AMD EPYC), summing to 4.9 min.", "r²SCAN single point, 3 runs: from 19 s (38 atoms, 16 k-points) to 36 s (75 atoms, 8 k-points) on 4 vCPUs (AMD EPYC), summing to 85 s.", "r²SCAN relaxation in a fixed cell, 2 runs (8 k-points): 7.8 min (75 atoms, 8 steps) and 10 min (76 atoms, 6 steps) on 4 vCPUs (Intel Xeon).", "r²SCAN relaxation in a fixed cell (75 atoms, 8 k-points, spin-polarised, 7 steps): 8.1 min on 16 vCPUs (Intel Xeon).", "r²SCAN single point, 5 runs (75 atoms): from 1.7 min to 7.3 min (both of those: 8 k-points, spin-polarised) on 4 vCPUs (Intel Xeon), summing to 25 min.", "Together these used 8.0 vCPU-hours.", "Its runs, timed or not, include those on the perfect crystal, but not any shared ones behind its element's energy.", "Besides those, the learned potential PET-OMat, relaxations with an atom of another element moved into the empty site: 14 min on 16 vCPUs (AMD EPYC), for 64 vacancies at once."]}}